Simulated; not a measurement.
{"formula": "La2Zn2Ga", "space_group": "Cmmm", "property": "optical response and colour of a metal", "method": {"name": "r²SCAN", "program": "our DFT code", "known_error": "In our tests on 21 metals, its reflectance near 633 nm missed the measured one by 4 percentage points in the median, but by 19 to 28 in copper, TiN and AuAl₂, and in an earlier test by 38 in VN."}, "notes": ["The spectrum is that of independent particles, without local fields or spin–orbit coupling. The free electrons' damping isn't calculated, but taken as 0.1 eV. The transitions between bands are smeared by 0.1 eV, and their lifetimes, which would smooth peaks and dips, are left out.", "A reflectance is a flat surface's at normal incidence, and the colour is that of its mirror reflection in daylight. They and ε are means over polarisations. The film is free-standing and has that mean ε, and the sunlight is AM1.5G. The sphere is far smaller than the wavelength, and a value for a range is a mean over photon energy.", "These are the figures of the magnetic order that is given, and can change much with that order. The plasma energy and colour can be far off if the moments are false. r²SCAN misplaces the f levels of La, so the transitions from or to them are unreliable.", "The lowest plasmon is taken as the first energy at which ε₁ rises through zero with an ε₂ under 2, or under 5 if that zero is sharp. The strongest peak of energy loss can lie far higher. Over 8 eV ε₁ often grazes zero, so the plasmon can be many eV wide, and another zero could have counted. Its energy hasn't been tested against measurement."], "caution": "The crystal's structure or ground state is in some doubt; see the notes after the results.", "values": {"unscreened_plasma_energy_of_free_electrons_eV": 3.97, "least_unscreened_plasma_energy_over_polarisations_eV": 3.44, "polarisation_of_plasmon_and_onset": "along c", "lowest_plasmon_eV": 12.41, "interband_onset_eV": null, "reflectance_percent": {"450 nm": 59, "550 nm": 58, "633 nm": 58, "650 nm": 58}, "permittivity_at_633_nm": {"ε1": -2.9, "ε2": 20}, "interband_ε2": {"0.5 eV": 57, "0.75 eV": 40, "1 eV": 33, "1.25 eV": 28, "1.5 eV": 26, "2 eV": 20, "3 eV": 9.4, "5 eV": 8.0}, "plasmonic_quality_−ε1/ε2_at_633_nm": 0.15, "colour_CIELAB": {"L*": 81, "a*": 1, "b*": -1, "C*": 1}, "sunlight_absorbed_by_an_opaque_piece_percent": 39, "daylight_through_a_10_nm_film_percent": 23, "width_of_hyperbolic_range_eV": 0.0, "absorption_of_a_small_sphere_in_water_um2_per_um3": {"400 to 700 nm": 19, "700 to 1350 nm": 5.4}, "mean_interband_ε2_from_800_to_2500_nm": 35}, "structure": {"cell": {"a": 4.504, "b": 13.669, "c": 3.901}, "sites": [["La", "4i", 0, 0.1148, 0], ["Zn", "4j", 0, 0.2989, 0.5], ["Ga", "2c", 0.5, 0, 0.5]], "relaxed_in": "r²SCAN", "starting_structure": "a guess, made by putting other elements into a known structure and scaling its cell"}, "ground_state": {"method": "r²SCAN", "program": "our DFT code", "energy_above_hull_meV_per_atom": 61, "magnetic_order": "ferromagnetic", "kind_of_order_is_decided_in_this_method": false}, "repeats": [{"of": "a metal's optical spectrum", "report": ["Where the record gives no value, any figure that this repeat has for it isn't a value either.", "Optical spectrum by independent particles, in VASP with r²SCAN, on the structure that r²SCAN relaxed in our DFT code, without local fields or spin–orbit coupling. It takes from our DFT code what the highest bands add to ε₁. The free electrons' damping isn't calculated, but taken as 0.1 eV. VASP smears the transitions by 0.25 eV, against 0.1 in our DFT code, so more of the lowest ones' absorption can show at 0.5 eV.", "The free electrons' plasma energy is 3.79 eV (3.2 along a, 3.3 along b and 4.7 along c). The plasmon is given for light polarised along c, where the crystal conducts best. With the other transitions, the lowest plasmon lies at 12.42 eV, where that polarisation's ε₁ rises through zero and ε₂, with the free electrons' part, is 0.43.", "The transitions between bands give a mean ε₂ of 61 at 0.5 eV, 34 at 1 eV, 19 at 2 eV, 9.8 at 3 eV and 7.6 at 5 eV. For light polarised along c, their ε₂ is already over 1 at 0.3 eV, the lowest energy that is looked at, so no onset is given. A clear window, in which it stays under 1 just above the plasmon, is looked for only where the plasmon lies under 5 eV.", "At 633 nm (1.96 eV) the mean ε is −3.6 + 20i, so that −ε₁/ε₂ is 0.18, and a flat surface reflects 58%, as a mean over polarisations. By axis, ε is −3.6 + 17i along a, 1.1 + 24i along b and −8.3 + 18i along c. By axis it reflects 56% along a, 56% along b and 63% along c, a contrast of 7 points.", "It reflects 57% at 450 nm, 57% at 550 nm and 58% at 650 nm. In daylight that is a lightness L* of 80, with a* = 1 (red is positive and green negative) and b* = 0 (yellow is positive and blue negative), for a chroma of 1.", "An opaque piece absorbs 40% of sunlight (AM1.5G), and a free film 10 nm thick, with its ε averaged over directions, would pass 24% of daylight.", "A sphere of it in water, far smaller than the wavelength, has a cross-section for absorption, in μm² for each μm³, of 19 from 400 to 700 nm and 5.3 from 700 to 1350 nm, as means over photon energy. It has no strong, clear peak between 0.5 and 5 eV, but rises to 69 by 5 eV. The sphere's plasmon needs ε₁ near −3.5 and a small ε₂.", "From 800 to 2500 nm the transitions between bands give a mean ε₂ of 37. Within that range their ε₂ is 61 at 0.5 eV, 44 at 0.75 eV, 34 at 1 eV, 28 at 1.25 eV and 25 at 1.5 eV.", "From 4.03 eV to 4.89 eV, ε₁ is negative for one polarisation and positive for another, and that is the widest of several such stretches. But to count as hyperbolic it has to be larger in size than ε₂ in both, and no such range is 0.05 eV wide. Within that stretch it comes nearest at 4.48 eV, where ε is 1.1 + 7.5i along a, −3.8 + 8.0i along b and −1.3 + 6.8i along c.", "These values are from the mean of the spectra on several k-meshes, whose plasma energies are 3.8, 3.8 and 3.8 eV."]}], "notes_on_the_results": {"notes": ["The free electrons' plasma energy is 3.97 eV (3.4 along a, 3.6 along b and 4.8 along c). The plasmon is given for light polarised along c, where the crystal conducts best. With the transitions between bands, the lowest plasmon lies at 12.41 eV, where that polarisation's ε₁ rises through zero and ε₂, with the free electrons' part, is 0.44.", "For light polarised along c, the ε₂ of the transitions between bands is already over 1 at 0.3 eV, the lowest energy that is looked at, so no onset is given. A clear window, in which it stays under 1 just above the plasmon, is looked for only where the plasmon lies under 5 eV.", "At 633 nm, by axis, ε is −2.6 + 17i along a, 3.1 + 25i along b and −9.3 + 19i along c. Depending on the polarisation, it reflects 54% along a, 55% along b and 64% along c, a contrast of 10 points.", "The absorption of a small sphere of it in water has no strong, clear peak between 0.5 and 5 eV, but rises to 66 μm² per μm³ by 5 eV. The sphere's plasmon needs ε₁ near −3.5 and a small ε₂.", "From 4.08 eV to 4.92 eV, ε₁ is negative for one polarisation and positive for another, and that is the widest of several such stretches. But to count as hyperbolic it has to be larger in size than ε₂ in both, and no such range is 0.05 eV wide. Within that stretch it comes nearest at 4.56 eV, where ε is 1.6 + 7.7i along a, −4.1 + 7.6i along b and −1.0 + 6.6i along c.", "The remaining notes are on the crystal's structure and ground state.", "Another structure of this formula, one from Alexandria in space group C2/m, lies 27 meV per atom below the crystal.", "The magnetic order is undecided, since the lowest states are too close to rank with confidence. DFT often gives a metal weak moments that the real one lacks, so this one's may not be real."]}, "run_times": {"this_property": ["Our DFT code, r²SCAN single point with independent-particle optics (5 atoms, 756 k-points, 378-point k-mesh for the optics, 90 bands, k·p interpolation between the k-points, spin-polarised): 2.0 min on 4 vCPUs (AMD EPYC)."]}}